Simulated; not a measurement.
{"fragment": "CHCO", "formula": "C2HO", "face": "Pt(111)", "about": "Part of a network of reactions for the thermal atomic layer deposition of Pt on itself. The slab was cut from the crystal at rev-vdW-DF2's lattice (a = 3.954 Å), and is 6.8 Å thick, with its lowest 50% of atoms held. In rev-vdW-DF2's tests of this slab with Cl, CO and an adatom, a finer k-mesh than the energies' moved an energy of adsorption by up to 0.02 eV (1.5%), a wider cell (where the site was the same) by 0.03 eV (1.7%), and more held layers by 0.04 eV (2.7%), where the percentages are of those energies' mean size.", "method": "Plane-wave PAW DFT. rev-vdW-DF2 made the structures and vibrations, from starts that learned potentials proposed, and r²SCAN+rVV10, optB88-vdW and RPBE are single points on those structures. optB88-vdW is close kin to rev-vdW-DF2, so their agreement shows little, and RPBE has no dispersion, so it binds large fragments too weakly. A star marks what is adsorbed. Each fragment is alone in its cell on a clean face, where a film that grows is crowded and rough. Energies are electronic, with no zero-point energy unless they say so. The slab is Pt76, with its lowest 38 atoms held, in a cell of 1.29 nm² by 22.5 Å, with a dipole correction. Its k-mesh is 2×2 shifted for structures and 3×3 shifted for energies, which are extrapolated from a Gaussian smearing of 0.2 eV. Each energy had a search for lower electronic states. rev-vdW-DF2's also tested for a magnet, and the other methods have spin only where it found one. Free molecules and solids were relaxed in rev-vdW-DF2 too, in cells and meshes of their own, and each method has one cutoff for them and the slab. Atoms count as bonded within 1.22 times the sum of their covalent radii plus 0.1 Å, and hollows of different stacking aren't told apart. Wavenumbers are with the slab held still, so by the reduced mass the stretch of a bond to one of its atoms is too low, by up to about half where that atom is much the lighter.", "search": "The learned potential PET-MAD relaxed 112 starts, which were made by docking it at random sites. It then tried 64 changes to the lowest. Another learned potential relaxed 144 more starts. DFT relaxed 2 of the proposed structures.", "known_errors": ["Against 9 binding energies of H, O and small molecules on Ru, Rh and Ir, derived from measurements, the mean absolute error was 0.33 eV (29% of the mean size) in rev-vdW-DF2, 0.49 (43%) in r²SCAN+rVV10, 0.33 (29%) in optB88-vdW and 0.29 (25%) in RPBE. In rev-vdW-DF2, all of them were too strong. RPBE's error is mostly that of NH₃ and two alkanes, which it binds too weakly or not at all. In rev-vdW-DF2, 7 differences between them of over 0.2 eV (0.61 on average) were 25% off, and 100% had the right sign. So rev-vdW-DF2 missed our pass mark (0.2 eV and 25%, with differences under 50% off and 85% right in sign). Trends between faces are barely tested. No measured case had a halogen, a precursor or a large ligand, or was on Mo or a compound.", "A random 75 early fragments were searched again, about three times as hard and from another seed. In rev-vdW-DF2 that found a state over 0.1 eV lower (3% of a mean formation energy) in 6 of them, by at most 0.8 eV. The larger ones among them had had about 50 to 65 starts on PET-MAD, where later ones have 112."], "formation_energy_eV": {"reaction": "2 CH4(g) + H2O(g) → CHCO* + 4.5 H2(g)", "rev-vdW-DF2": 2.41, "r²SCAN+rVV10": 2.61, "optB88-vdW": 2.4, "RPBE": 3.24, "range": "0.84 eV, 32% of their mean size (0.21 eV without RPBE)", "signs": "agree"}, "in_rev-vdW-DF2": {"bonded": "C to 2 Pt; C to 1 Pt", "bonds_to_the_slab_Å": {"C1–Pt(s)": [2.06, 2.06], "C3–Pt(s)": [2.04]}, "own_bonds_Å": {"C1–H2": 1.1, "C1–C3": 1.46, "C3–O4": 1.2}, "bader_charge_e": -0.12, "bader_charges_e": {"C1": -0.14, "H2": 0.1, "C3": 0.94, "O4": -1.02}, "work_function_eV": {"clean": 5.95, "with_it": 5.99}, "d_band_centre_of_the_bonded_atoms_when_clean_eV": -2.18, "largest_move_of_a_slab_atom_Å": 0.15, "wavenumbers_cm-1": "65 174 273 366 450 557 638 776 937 1071 1741 2983", "poses_and_their_eV_above_it_on_the_structures_mesh": [["C to 2 Pt; C to 1 Pt", 0.0], ["C to 2 Pt; C to 1 Pt", 0.05]], "structure_Å": "C1 0.00 0.00 1.60; H2 0.29 0.67 2.43; C3 -0.57 -1.30 1.96; O4 -0.82 -1.84 3.00; Pt(s) -1.18 0.81 0.13; Pt(s) 1.40 -0.31 0.13; Pt(s) -0.90 -2.09 0.12"}, "run_times": ["a search for a fragment's poses with the learned potential PET-MAD (80 atoms): 641 s on 16 vCPUs (Intel Xeon).", "relaxations with a learned potential, and not DFT (80 atoms): 14 s on one shared H100.", "rev-vdW-DF2 relaxation of a slab, 3 runs (76 to 80 atoms): 85 to 152 s each on 16 vCPUs (AMD EPYC, Intel Xeon).", "rev-vdW-DF2 single point on a slab, with a search for lower electronic states, 3 runs (76 to 80 atoms): 46 to 792 s each on 16 vCPUs (AMD EPYC, Intel Xeon).", "r²SCAN+rVV10 single point on a slab, with a search for lower electronic states, 2 runs (76 to 80 atoms): 208 to 442 s each on 16 vCPUs (AMD EPYC, Intel Xeon).", "optB88-vdW single point on a slab, with a search for lower electronic states, 2 runs (76 to 80 atoms): 71 to 74 s each on 16 vCPUs (AMD EPYC).", "RPBE single point on a slab, with a search for lower electronic states, 2 runs (76 to 80 atoms): 60 to 78 s each on 16 vCPUs (AMD EPYC).", "rev-vdW-DF2 force constants of an adsorbate by finite differences in the DFT code (80 atoms): 974 s on 16 vCPUs (Intel Xeon)."]}